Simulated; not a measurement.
{"formula": "YAgMnCl6", "space_group": "P-31c", "property": "band gap", "method": {"name": "HSE06, without phonons or spin–orbit coupling", "program": "dft"}, "notes": ["HSE06's band edges were sought on its k-mesh, at points where the ground state's bands lie at or near their edges, and where its own levels pointed to a narrower gap. So a place that symmetry doesn't fix is usually taken from those bands, and is only rough.", "Excitations within a partly filled d shell can absorb light far below this gap.", "Coordinates of k are in the reciprocal axes of the conventional cell.", "The remaining notes are on the crystal's structure and ground state.", "r²SCAN+U+rVV10 can choose the wrong magnetic order, or give one to a crystal that really has none."], "values": {"band_gap_eV": 4.56, "gap_type": "indirect, but nearly direct", "valence_top_at": "near k = (0.33, 0.33, 0.31)", "conduction_bottom_at": "H", "least_direct_gap_eV": 4.58, "least_direct_gap_at": "near k = (0.33, 0.33, 0.38)", "sizes_of_the_largest_moments_within_atomic_spheres_μB": {"Mn": 4.5}}, "structure": {"cell": {"a": 6.573, "c": 11.861}, "sites": [["Ag", "2b", 0, 0, 0], ["Y", "2c", "1/3", "2/3", 0.25], ["Mn", "2d", "2/3", "1/3", 0.25], ["Cl", "12i", 0.0116, 0.3543, 0.6276]], "relaxed_in": "r²SCAN+U+rVV10 (U = 1.7 eV on Mn)", "starting_structure": "a calculated one from the Alexandria database"}, "ground_state": {"method": "r²SCAN+U+rVV10", "program": "dft", "energy_above_hull_meV_per_atom": 15, "band_gap_eV": 3.58, "magnetic_order": "antiferromagnetic"}, "notes_on_the_results": {"notes": ["At their nearest, the two edges' k-points lie 0.10 Å⁻¹ apart."], "on_the_method": {"known_error": "We have no test on such salts of divalent manganese, and in our tests on ten ionic halides without moments, to which it gave 4 to 6 eV, HSE06 was 1.1 to 2.6 eV narrower than the measured band gap."}}, "run_times": {"this_property": ["HSE06 single point with band energies (18 atoms, 18 k-points, bands at 4 k-points, spin-polarised): 2.0 min on 16 vCPUs (Intel Xeon)."]}}